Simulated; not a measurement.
{"material": "amorphous Sc₂O₃", "defect": "N in place of O", "method": "These results are calculated by density functional theory, in the hybrid HSE06 unless a key names another functional. The film is modelled by 6 periodic cells, with no surface, which were chosen from 11 for a low energy and a wide gap. First the learned potential PET-MAD-S 1.6 quenched them from the melt at about 300 K/ps, with springs to keep hot anions from pairing. r²SCAN then aged each by keeping whichever of over 100 local disturbances lowered it, and r²SCAN+rVV10 relaxed it to zero stress. Plain r²SCAN then relaxed its atoms once more. Each site is a random O atom of a cell. The film only relaxes about the defect, and isn't melted or annealed with it, so an impurity that was there during growth may be bonded otherwise. Our plane-wave PAW DFT code relaxed each charge at fixed volume and spin, first in r²SCAN (500 eV) from distorted starts and from the neighbouring charges' structures, and then in HSE06 (450 eV) from the best of those, at Γ. Spin–orbit coupling and zero-point motion are left out. Charged cells have Kumagai and Oba's correction, and vertical levels that of Gake et al., both in our own code, with the film's dielectric constants from perturbation theory in r²SCAN, at Γ in one to three of its cells.", "known_error": "In our tests, mostly on vacancies, H and main-group guests in oxides and nitrides, a site's thermodynamic level in HSE06 moved by 0.05 eV in VASP at the same structures (root mean square), by 0.2 in a cell four times as large, and by 0.2 with 60% more starts, which moved a mean of six sites by 0.1. Most hardly moved, and a few by 1 eV or more. Those starts moved HSE06's vertical levels by 0.4 eV, and formation energies in both HSE06 and r²SCAN by 0.2, apart from two sites in Si₃N₄. Where we compared them, HSE06's gaps of such cells lay from about 1.5 eV under measured ones (SiO₂ and AlN) to about 1 over (Nb₂O₅), so whether a level near an edge is in a real film's gap isn't settled.", "check_against_measurements": "In HSE06, eleven vertical levels in amorphous oxides were 0.9 eV from measured absorption, photoemission and detrapping energies (root mean square), which misses our bar of 0.6, though an absorption also has the attraction that these leave out. The error in a change was 1.2 eV, against 2.1 for predicting none. HSE06's thermodynamic levels in two silicate glasses failed against redox potentials in melts: under 80% of pairs were in order, and changes were worse than predicting none. A melt compensates each charge and these cells don't, and the errors follow the defect's charge, by about 1 eV for each unit.", "definitions": "A level is the Fermi level at which two relaxed charges are equal in energy, whatever barrier lies between them. A vertical level keeps the atoms of its first charge, and has no attraction between electron and hole. Each method's edges are its own highest filled and lowest empty levels of the same cell with nothing added. They can be tail states, and they and the film's own traps can lie on the miscoordinated atoms that a fast quench leaves. U is the level at which a charge gains an electron less that at which it loses one. It is given only at sites where every carrier is on or beside the defect, so its mean needn't be the difference of the mean levels. A carrier counts as spread if under about half of it lies in a sphere of 15 atoms' volume. So small a cell can't hold a shallow, hydrogen-like state. A state with no unpaired electron is spin-restricted. Each method has its own state of each charge, which is the lowest that it found, except that one with a spread carrier has to be 0.7 eV lower to count, and one with a carrier trapped elsewhere 0.5 eV. Charges that weren't tried can be lower, as the film itself can trap further carriers. A bond is any contact within 0.45 Å of the covalent radii's sum that no third atom bridges at over 80°. Formation energies have the Fermi level at the method's own valence edge, and exchange atoms with N₂ molecules and O₂ molecules. They leave out what the glass itself gained, where undoing the defect shows a gain. An atom's spin or share is that in its Voronoi cell.", "charges_tried": ["+1", "0", "−1"], "site": "3 of 6", "place_angstrom": [2.28, 9.43, 1.46], "bonds_of_the_O_that_was_there_in_r2scan": "Sc at 2.04, Sc at 2.04, Sc at 2.13, Sc at 2.21 Å", "the_host_cells_atoms_by_number_of_bonds_in_r2scan": {"O": {"3": 7, "4": 50, "5": 6}, "Sc": {"5": 7, "6": 29, "7": 6}}, "structure_before_relaxing_made_from_the_r2scan_host": {"lattice_angstrom": [[10.972, 0.239, -0.041], [0.236, 10.695, 0.01], [-0.048, 0.009, 10.808]], "positions_angstrom": {"O1": [4.18, 3.76, 8.28], "O2": [5.96, 6.38, 5.42], "O3": [0.23, 6.99, 4.33], "O4": [0.62, 2.57, 6.99], "O5": [9.85, 4.39, 8.11], "O6": [0.27, 7.98, 7.55], "O7": [0.22, 4.17, 4.36], "O8": [7.71, 6.17, 3.17], "O9": [1.71, 3.65, 9.35], "O10": [9.76, 1.34, 1.84], "O11": [8.09, -0.69, 7.94], "O12": [7.61, 0.47, 4.57], "O13": [7.88, 9.4, 2.67], "O14": [1.5, 1.31, 2.19], "O15": [1.94, 10.64, 6.9], "O16": [4.22, 0.92, 4.02], "O17": [9.3, 4.05, 2.15], "O18": [-0.25, 9.26, 2.39], "O19": [7.07, 4.14, 0.46], "O20": [6.58, 1.28, 6.84], "O21": [6.93, 5.18, 7.94], "O22": [2.82, 6.62, 3.83], "O23": [0.93, 1.33, 10.35], "O24": [1.37, 5.54, 7.01], "O25": [4.03, 7.01, 0.28], "O26": [11.72, 9.63, -0.66], "O27": [4.0, 6.42, 8.24], "O28": [6.54, 8.11, 7.61], "O29": [1.69, 6.77, 1.56], "O30": [8.19, 8.28, 5.46], "O31": [10.54, 9.99, 5.22], "O32": [5.22, 7.27, 2.76], "O33": [5.82, 3.65, 5.78], "O34": [6.67, 1.41, 1.3], "O35": [9.64, 6.09, 6.08], "O36": [5.17, 10.01, 1.73], "O37": [3.79, 4.3, 0.58], "O38": [10.69, 11.37, 8.3], "O39": [10.3, 1.82, 4.45], "O40": [3.21, 4.38, 5.56], "O41": [4.7, 4.45, 3.07], "O42": [3.5, 8.24, 6.4], "O43": [3.96, 1.74, 12.04], "O44": [5.71, 9.26, 9.97], "O45": [1.3, 6.37, 9.72], "O46": [8.92, 2.56, 9.82], "O47": [8.96, 7.36, 8.43], "O48": [3.56, 0.89, 9.41], "O49": [3.49, 1.9, 6.35], "O50": [9.5, 5.49, 10.38], "O51": [1.06, 3.85, 1.47], "O52": [8.34, 4.19, 4.85], "O53": [7.43, 7.45, 0.47], "O54": [6.28, 1.52, 9.4], "O55": [2.64, -1.31, 4.02], "O56": [9.92, 6.72, 1.88], "O57": [9.0, 9.52, 10.46], "O58": [2.86, 8.79, 9.02], "O59": [5.72, 9.3, 4.69], "O60": [5.0, 10.31, 7.2], "O61": [8.97, 2.26, 6.78], "O62": [6.28, 2.6, 3.51], "Sc63": [11.25, 5.75, 11.49], "Sc64": [3.24, 5.11, 9.64], "Sc65": [3.38, 10.79, 2.51], "Sc66": [5.12, 5.11, 7.04], "Sc67": [10.87, 2.71, 8.92], "Sc68": [2.15, 8.03, 10.79], "Sc69": [1.43, 8.18, 3.07], "Sc70": [5.54, 8.17, 0.94], "Sc71": [7.47, 2.34, 5.36], "Sc72": [6.38, 11.13, 3.12], "Sc73": [3.35, -0.17, 5.74], "Sc74": [2.03, 10.66, 8.92], "Sc75": [9.13, 8.59, 1.39], "Sc76": [4.24, 7.82, 4.6], "Sc77": [8.17, 4.42, 9.31], "Sc78": [-0.04, 2.64, 2.84], "Sc79": [10.2, 9.48, 8.8], "Sc80": [10.64, 6.22, 8.31], "Sc81": [-0.76, 7.9, 5.8], "Sc82": [5.21, 0.51, -0.06], "Sc83": [6.48, 4.84, 4.14], "Sc84": [7.56, 8.52, 9.39], "Sc85": [4.33, 2.88, 4.68], "Sc86": [2.22, 7.37, 7.64], "Sc87": [1.61, 5.48, 4.97], "Sc88": [9.98, 3.91, 6.11], "Sc89": [9.64, 5.66, 3.78], "Sc90": [8.02, 1.26, 8.33], "Sc91": [7.74, 6.69, 6.81], "Sc92": [9.41, 0.14, 3.63], "Sc93": [11.11, 11.64, 6.27], "Sc94": [8.35, 2.48, 0.98], "Sc95": [6.69, -0.76, 6.32], "Sc96": [8.23, 5.66, 1.2], "Sc97": [5.38, 3.2, 1.54], "Sc98": [2.4, 3.46, 7.21], "Sc99": [3.68, 5.93, 2.04], "Sc100": [4.72, 8.59, 8.21], "Sc101": [2.25, 2.61, 11.27], "Sc102": [7.01, 8.0, 3.85], "Sc103": [4.85, 1.64, 7.94], "Sc104": [0.61, 10.67, 1.03], "N105": [2.28, 9.43, 1.46]}}, "gap_in_hse06_ev": 5.31, "gap_in_r2scan_ev": 3.99, "levels": [{"charges": "+1/0", "above_valence_edge_in_hse06_ev": 2.07, "below_conduction_edge_in_hse06_ev": 3.24, "above_valence_edge_in_r2scan_ev": 1.07}, {"charges": "0/−1", "above_valence_edge_in_hse06_ev": 1.92, "below_conduction_edge_in_hse06_ev": 3.39, "above_valence_edge_in_r2scan_ev": 1.16}, {"charges": "+1/−1", "above_valence_edge_in_hse06_ev": 2.0, "below_conduction_edge_in_hse06_ev": 3.31, "above_valence_edge_in_r2scan_ev": 1.12}], "vertical_levels": [{"from_charge": "0", "to_charge": "+1", "above_valence_edge_in_hse06_ev": 0.23, "below_conduction_edge_in_hse06_ev": 5.08}, {"from_charge": "0", "to_charge": "−1", "above_valence_edge_in_hse06_ev": 3.19, "below_conduction_edge_in_hse06_ev": 2.12}, {"from_charge": "−1", "to_charge": "0", "above_valence_edge_in_hse06_ev": 0.72, "below_conduction_edge_in_hse06_ev": 4.59}], "u_by_charge_in_hse06_ev": {"0": -0.15}, "states_in_hse06": [{"charge": "+1", "unpaired_electrons": 0, "carriers": "on or beside the defect", "lowest_of_the_charges_tried_at_fermi_levels": "below 2.00 eV", "formation_energy_in_hse06_ev": 3.69, "formation_energy_in_r2scan_ev": 4.59, "correction_included_in_hse06_ev": 0.07, "bonds_of_the_added_N": "O at 1.51, Sc at 2.11, Sc at 2.18, Sc at 2.24, Sc at 2.24 Å", "new_bonds_between_anions": ["O55–N105 at 1.51 Å"], "other_minima": [{"uncorrected_energy_over_this_in_hse06_ev": 0.7, "unpaired_electrons": 2}], "unpaired_electrons_tried_in_either_method": [0, 2], "starts": {"HSE06": 2, "r²SCAN": 15}, "largest_force_ev_per_angstrom": 0.013, "relaxed_positions_of_atoms_that_moved_over_0.15_angstrom": {"O29": [1.71, 6.66, 1.46], "O40": [3.13, 4.28, 5.48], "O42": [3.3, 8.37, 6.13], "O55": [2.43, -1.44, 3.13], "Sc65": [3.45, 11.01, 2.37], "Sc69": [1.15, 7.91, 2.92], "Sc76": [4.3, 7.62, 4.59], "N105": [2.33, 9.35, 1.67]}}, {"charge": "0", "unpaired_electrons": 1, "carriers": "on or beside the defect", "formation_energy_in_hse06_ev": 5.77, "formation_energy_in_r2scan_ev": 5.66, "bonds_of_the_added_N": "Sc at 2.08, Sc at 2.11, Sc at 2.19, Sc at 2.27 Å", "atoms_with_most_spin": [{"atom": "N105", "spin": 0.77}], "unpaired_electrons_tried_in_either_method": [1], "starts": {"HSE06": 1, "r²SCAN": 15}, "largest_force_ev_per_angstrom": 0.029, "relaxed_positions_of_atoms_that_moved_over_0.15_angstrom": {"O40": [3.08, 4.26, 5.42]}}, {"charge": "−1", "unpaired_electrons": 0, "lowest_of_the_charges_tried_at_fermi_levels": "above 2.00 eV", "formation_energy_in_hse06_ev": 7.69, "formation_energy_in_r2scan_ev": 6.82, "correction_included_in_hse06_ev": 0.09, "bonds_of_the_added_N": "Sc at 2.02, Sc at 2.02, Sc at 2.08, Sc at 2.11 Å", "unpaired_electrons_tried_in_either_method": [0], "starts": {"HSE06": 1, "r²SCAN": 9}, "largest_force_ev_per_angstrom": 0.029, "relaxed_positions_of_atoms_that_moved_over_0.15_angstrom": {"O40": [3.05, 4.24, 5.4]}}]}